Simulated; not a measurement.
{"material": "amorphous SiO₂/largely crystalline HfO₂ with an oxide layer of 50% Ho and 50% W", "family": "dipole layers between amorphous silica and largely crystalline hafnia", "design": {"dopant": "W", "codopant": "Ho", "share": 50}, "added_cations_1e14_per_cm2": {"Ho": 3.63, "W": 3.63}, "method": "Learned potentials made this structure. NEP89 quenched the two films, and PET-MAD relaxed them, and then, with every mass set to 25 u, melted the middle of the stack at 5000 K, held it at 3200 K for 4.5 ps, cooled it to 1400 K in 9 ps and then to 100 K, and relaxed it. r²SCAN in our DFT code at 500 eV (PAW, Γ point, dipole correction) then relaxed it for up to 12 steps, towards 0.12 eV/Å. Atoms tagged 0 stayed where the potentials put them, and those tagged 2 moved as one body. The undoped stacks' and crystalline oxides' values were calculated beforehand in our DFT code, with the same PAW files. A threshold shift is the vacuum step of a blank, which is the same stack with a layer of HfO₂, less this stack's. The learned potential is poor for open 4f shells, so it melted Y in place of Ho, and only the DFT relaxation tells the two apart. There Ho is trivalent, with its 4f electrons held in the core, so their levels are left out of the gap.", "check_against_measurements": "This method missed its check: for six elements, differences between mean shifts were 0.32 V off, where 0.25 was allowed and predicting no change gives 0.44. That supports a large change's direction, and not its size. The other quantities are unchecked. No measured shift was compared for Ho. No measured shift was compared for W.", "limits": "There is no silicon channel, gate metal or fixed charge, and the layer was put at the interface by hand. The potentials have no explicit long-range electrostatics. PET-MAD's energies favour large dipoles more than r²SCAN's do, so it probably exaggerates differences between layers. The slab's free faces can set its gap. The melt's height is fixed by an assumed volume for each oxide, which the added thickness mostly repeats.", "note": "This is one small glass. Its step scatters from glass to glass by 0.6 to 1.2 V, depending on the layer, so only the mean of many is a prediction. A state's shares are as our DFT code divides it among the atoms, and another division would give other shares.", "caution": "Some of these results are doubtful; see the notes after them.", "zero_of_the_shifts": "The blank only adds HfO₂ to HfO₂, which should shift nothing, yet its vacuum step lies 0.26 ± 0.05 V from that of the stack with no layer, for an unknown cause. So the zero of these shifts is unsure by about that much, and those from the blank were mostly more negative than the measured ones. This layer's mean shift is negative from the blank and positive from the stack with no layer, so the calculation doesn't show which way it moves a threshold.", "threshold_shift_of_all_cells_V": {"mean": -0.226, "standard_error": 0.082, "cells": 126, "mean_from_the_stack_with_no_layer": 0.037}, "r2SCAN": {"vacuum_step_hafnia_less_silica_eV": -2.611, "slab_gap_eV": 2.348, "highest_filled_state_shares": {"O": 0.96, "Si": 0.04, "Hf": 0.0, "W": 0.0, "Ho": 0.0}, "lowest_empty_state_shares": {"O": 0.42, "Si": 0.01, "Hf": 0.05, "W": 0.52, "Ho": 0.0}, "threshold_shift_V": 1.877, "largest_force_left_eV_per_angstrom": 0.089, "dopants": {"Ho": {"effective_coordination_number": 5.51, "oxygen_bond_angstrom": 2.229, "share_of_its_oxygens_on_Si": 0.38, "share_of_its_oxygens_on_Hf": 0.58}, "W": {"effective_coordination_number": 4.36, "oxygen_bond_angstrom": 1.821, "share_of_its_oxygens_on_Si": 0.16, "share_of_its_oxygens_on_Hf": 0.74}}, "Si_O_Si_bridges": 44, "oxygens_on_one_Si": 9, "O_O_bonds": 0}, "structure_from_the_learned_potentials": {"cell_angstrom": [10.5, 10.5, 30.0], "elements": "O O Si O O O O O O O Si O O O Si Si O O Si Si O O Si Si O O Si O Si Si O Si Si Si Si Si O Si Si O Si O Si O O O O O Si O O O O O O Si O O O O O O O Si O O Si O O O O O O Hf Hf Hf O O O Hf O O O O O Hf O O O Hf Hf Hf O O O Hf O O O O O Hf O O O O O O O Hf O O O O Hf O Hf O O Hf Hf O O O Hf O O O O O Hf O Hf Hf Hf Hf O Hf O O O Hf O Hf W O Ho O W Ho O O O Ho O O O O W O Ho O O O O O O W O O", "tags": "10100010110100101111011010000011100011111111101011110000100000100001011122112221211122111112122221211212212122121111121221112222222111121112222111111111111111111111111111", "positions_angstrom": [[8.489, 8.781, 10.013], [10.096, 2.97, 6.071], [1.12, 9.86, 11.181], [10.276, 7.886, 8.194], [8.275, 9.634, 7.551], [0.673, 5.413, 7.313], [9.751, 4.895, 11.086], [6.567, 9.819, 5.406], [1.148, 6.216, 9.721], [0.251, 9.005, 15.405], [7.968, 6.648, 6.42], [8.468, 5.504, 13.18], [10.433, 0.871, 7.616], [6.603, 4.826, 8.412], [7.289, 6.39, 12.46], [10.237, 1.318, 6.061], [1.87, 5.422, 19.074], [5.397, 3.861, 10.658], [9.849, 4.889, 12.697], [2.255, 5.32, 10.502], [8.426, 7.992, 5.564], [3.296, 2.324, 11.047], [0.644, 4.11, 14.586], [3.906, 7.888, 7.97], [3.153, 6.413, 11.31], [9.047, 0.356, 5.437], [1.273, 0.52, 8.447], [5.052, 3.951, 6.591], [8.095, 9.594, 5.938], [8.754, 8.41, 8.503], [7.839, 3.432, 10.285], [3.604, 7.994, 11.074], [4.072, 3.255, 9.987], [2.573, 0.771, 5.907], [4.541, 2.48, 7.041], [5.128, 10.182, 6.071], [2.285, 8.861, 11.516], [8.452, 0.468, 15.836], [8.543, 9.154, 11.577], [7.958, 0.076, 11.97], [6.696, 4.569, 10.034], [4.796, 8.42, 12.015], [1.626, 2.342, 10.819], [3.212, 4.541, 9.46], [1.581, 4.019, 11.275], [2.347, 10.496, 7.342], [10.032, 3.388, 13.53], [4.578, 6.407, 7.821], [9.423, 3.619, 10.086], [10.26, 2.41, 10.765], [7.032, 5.89, 10.914], [9.436, 0.752, 14.658], [7.896, 7.128, 7.989], [5.435, 1.147, 6.753], [3.135, 2.264, 6.245], [9.962, 4.317, 7.033], [1.318, 0.91, 11.765], [4.354, 2.448, 8.648], [2.32, 7.533, 7.731], [6.473, 6.124, 6.063], [8.878, 5.3, 6.31], [1.109, 0.936, 5.226], [3.994, 8.342, 9.519], [0.96, 6.769, 8.207], [9.624, 3.639, 8.48], [4.681, 8.892, 6.956], [5.628, 5.337, 7.214], [1.677, 1.882, 9.223], [3.78, 10.468, 5.147], [10.199, 9.437, 11.893], [9.432, 0.005, 17.184], [0.949, 9.919, 9.575], [5.724, 5.699, 22.842], [6.978, 2.197, 24.424], [5.983, 9.276, 17.132], [6.106, 2.323, 20.727], [8.447, 5.701, 23.029], [5.724, 2.198, 22.841], [5.686, 0.448, 24.798], [3.156, 3.843, 19.532], [5.685, 7.454, 24.798], [1.73, 7.329, 20.907], [4.762, 2.512, 19.106], [2.74, 0.564, 17.281], [0.432, 3.95, 24.79], [9.563, 7.45, 23.316], [4.571, 7.469, 21.155], [9.736, 7.362, 21.108], [2.288, 1.905, 19.808], [3.685, 0.506, 19.148], [2.465, 9.31, 15.641], [6.981, 9.196, 24.424], [7.102, 0.387, 20.919], [3.199, 2.2, 23.038], [5.727, 9.194, 22.84], [9.561, 3.949, 23.316], [0.432, 0.449, 24.791], [7.039, 4.058, 20.891], [8.448, 9.198, 23.03], [6.893, 6.138, 18.818], [2.274, 9.654, 19.802], [4.311, 7.452, 23.328], [4.509, 3.948, 21.208], [8.128, 7.448, 24.846], [2.873, 3.95, 24.85], [6.06, 6.26, 13.442], [5.685, 3.952, 24.799], [9.862, 3.947, 21.204], [8.126, 3.95, 24.842], [1.723, 9.198, 24.423], [10.155, 0.521, 20.998], [0.431, 7.449, 24.791], [9.201, 7.411, 17.224], [4.734, 9.014, 18.96], [5.93, 5.662, 20.777], [4.57, 0.411, 21.037], [0.599, 2.408, 20.801], [0.474, 5.694, 22.834], [7.938, 7.908, 12.399], [1.725, 5.697, 24.422], [6.98, 5.7, 24.423], [4.573, 5.486, 19.196], [3.914, 6.709, 17.148], [7.338, 2.185, 19.032], [9.562, 0.45, 23.318], [3.196, 9.202, 23.038], [2.872, 0.45, 24.853], [3.197, 5.701, 23.036], [0.471, 2.197, 22.836], [8.128, 0.448, 24.845], [4.312, 0.45, 23.329], [1.556, 8.4, 17.486], [8.459, 7.41, 19.442], [0.709, 9.048, 20.782], [5.923, 9.16, 20.711], [4.313, 3.952, 23.326], [0.595, 5.461, 13.652], [6.195, 2.437, 17.397], [6.356, 7.247, 16.51], [0.473, 9.195, 22.836], [8.444, 2.199, 23.029], [1.725, 2.199, 24.422], [2.871, 7.45, 24.851], [0.641, 5.612, 20.726], [2.868, 2.025, 16.047], [7.124, 7.449, 20.951], [3.13, 7.432, 19.246], [1.967, 3.258, 14.828], [10.304, 8.776, 17.089], [9.63, 1.2, 12.647], [8.191, 4.108, 17.394], [4.592, 2.141, 15.807], [2.285, 0.665, 14.869], [4.892, 7.901, 14.025], [5.59, 4.366, 16.752], [0.099, 4.412, 16.14], [1.865, 3.992, 21.116], [2.79, 7.984, 14.365], [5.506, 5.978, 17.472], [2.637, 3.178, 17.457], [8.576, 0.451, 19.347], [9.72, 5.641, 19.047], [4.49, 9.275, 15.863], [9.976, 8.975, 19.154], [7.343, 9.069, 18.904], [7.64, 1.781, 16.268], [7.405, 9.738, 15.814], [9.821, 4.276, 17.813], [10.239, 2.797, 18.742], [5.486, 0.588, 17.792]]}, "structure_after_r2SCAN": {"cell_angstrom": [10.5, 10.5, 30.0], "elements": "O O Si O O O O O O O Si O O O Si Si O O Si Si O O Si Si O O Si O Si Si O Si Si Si Si Si O Si Si O Si O Si O O O O O Si O O O O O O Si O O O O O O O Si O O Si O O O O O O Hf Hf Hf O O O Hf O O O O O Hf O O O Hf Hf Hf O O O Hf O O O O O Hf O O O O O O O Hf O O O O Hf O Hf O O Hf Hf O O O Hf O O O O O Hf O Hf Hf Hf Hf O Hf O O O Hf O Hf W O Ho O W Ho O O O Ho O O O O W O Ho O O O O O O W O O", "tags": "10100010110100101111011010000011100011111111101011110000100000100001011122112221211122111112122221211212212122121111121221112222222111121112222111111111111111111111111111", "positions_angstrom": [[8.48, 8.773, 10.014], [10.096, 2.97, 6.071], [1.086, 9.871, 11.178], [10.276, 7.886, 8.194], [8.275, 9.634, 7.551], [0.673, 5.413, 7.313], [9.728, 4.927, 11.047], [6.567, 9.819, 5.406], [1.149, 6.222, 9.725], [0.144, 8.986, 15.308], [7.968, 6.648, 6.42], [8.407, 5.506, 13.155], [10.433, 0.871, 7.616], [6.603, 4.826, 8.412], [7.234, 6.4, 12.436], [10.237, 1.318, 6.061], [1.759, 5.465, 18.983], [5.383, 3.85, 10.66], [9.787, 4.91, 12.654], [2.25, 5.323, 10.508], [8.426, 7.992, 5.564], [3.273, 2.326, 11.054], [0.568, 4.121, 14.519], [3.906, 7.888, 7.97], [3.145, 6.425, 11.312], [9.047, 0.356, 5.437], [1.273, 0.52, 8.447], [5.052, 3.951, 6.591], [8.095, 9.594, 5.938], [8.754, 8.41, 8.503], [7.825, 3.43, 10.295], [3.569, 8.01, 11.066], [4.06, 3.243, 9.988], [2.573, 0.771, 5.907], [4.541, 2.48, 7.041], [5.128, 10.182, 6.071], [2.241, 8.86, 11.512], [8.372, 0.49, 15.749], [8.505, 9.154, 11.569], [7.912, 0.073, 11.965], [6.675, 4.561, 10.028], [4.75, 8.472, 12.014], [1.609, 2.353, 10.818], [3.2, 4.534, 9.47], [1.563, 4.03, 11.288], [2.347, 10.496, 7.342], [9.964, 3.4, 13.47], [4.578, 6.407, 7.821], [9.402, 3.631, 10.07], [10.246, 2.431, 10.758], [6.991, 5.896, 10.897], [9.373, 0.818, 14.598], [7.896, 7.128, 7.989], [5.435, 1.147, 6.753], [3.135, 2.264, 6.245], [9.962, 4.317, 7.033], [1.275, 0.92, 11.766], [4.354, 2.448, 8.648], [2.32, 7.533, 7.731], [6.473, 6.124, 6.063], [8.878, 5.3, 6.31], [1.109, 0.936, 5.226], [3.977, 8.349, 9.52], [0.96, 6.769, 8.207], [9.624, 3.639, 8.48], [4.681, 8.892, 6.956], [5.628, 5.337, 7.214], [1.666, 1.881, 9.231], [3.78, 10.468, 5.147], [10.158, 9.467, 11.894], [9.34, 0.01, 17.099], [0.927, 9.926, 9.576], [5.566, 5.723, 22.734], [6.82, 2.221, 24.315], [5.885, 9.31, 17.037], [5.967, 2.354, 20.625], [8.289, 5.725, 22.92], [5.566, 2.222, 22.733], [5.528, 0.472, 24.69], [3.012, 3.865, 19.417], [5.527, 7.478, 24.69], [1.58, 7.358, 20.806], [4.638, 2.545, 19.001], [2.627, 0.579, 17.202], [0.274, 3.974, 24.682], [9.405, 7.474, 23.208], [4.414, 7.493, 21.048], [9.586, 7.379, 21.008], [2.16, 1.923, 19.727], [3.553, 0.524, 19.047], [2.37, 9.296, 15.553], [6.823, 9.22, 24.315], [6.973, 0.406, 20.814], [3.041, 2.224, 22.93], [5.569, 9.218, 22.732], [9.403, 3.973, 23.207], [0.274, 0.473, 24.682], [6.891, 4.096, 20.818], [8.29, 9.222, 22.922], [6.74, 6.19, 18.715], [2.159, 9.671, 19.73], [4.153, 7.476, 23.22], [4.358, 3.97, 21.101], [7.97, 7.472, 24.738], [2.715, 3.974, 24.742], [5.998, 6.275, 13.412], [5.527, 3.976, 24.69], [9.717, 3.97, 21.097], [7.968, 3.974, 24.734], [1.565, 9.222, 24.315], [9.996, 0.541, 20.887], [0.273, 7.473, 24.682], [9.069, 7.426, 17.125], [4.606, 9.034, 18.862], [5.784, 5.692, 20.671], [4.436, 0.442, 20.945], [0.449, 2.429, 20.689], [0.316, 5.718, 22.726], [7.897, 7.91, 12.394], [1.567, 5.721, 24.314], [6.822, 5.724, 24.315], [4.438, 5.506, 19.089], [3.766, 6.746, 17.07], [7.212, 2.229, 18.964], [9.404, 0.474, 23.209], [3.038, 9.226, 22.929], [2.714, 0.474, 24.744], [3.039, 5.725, 22.928], [0.313, 2.221, 22.728], [7.97, 0.472, 24.737], [4.154, 0.474, 23.221], [1.451, 8.423, 17.416], [8.323, 7.433, 19.338], [0.566, 9.077, 20.67], [5.793, 9.187, 20.604], [4.155, 3.976, 23.218], [0.532, 5.482, 13.612], [6.082, 2.475, 17.308], [6.211, 7.267, 16.393], [0.315, 9.219, 22.727], [8.286, 2.223, 22.921], [1.567, 2.223, 24.314], [2.713, 7.474, 24.743], [0.511, 5.641, 20.616], [2.777, 2.03, 15.954], [6.984, 7.48, 20.858], [2.998, 7.473, 19.168], [1.897, 3.28, 14.754], [10.196, 8.778, 16.99], [9.57, 1.208, 12.562], [8.02, 4.121, 17.301], [4.507, 2.132, 15.739], [2.204, 0.666, 14.788], [4.849, 7.914, 13.982], [5.449, 4.395, 16.633], [-0.024, 4.397, 16.064], [1.712, 4.013, 21.002], [2.738, 7.98, 14.295], [5.357, 6.006, 17.361], [2.524, 3.179, 17.369], [8.428, 0.484, 19.232], [9.596, 5.649, 18.93], [4.392, 9.31, 15.789], [9.848, 8.979, 19.05], [7.222, 9.104, 18.825], [7.555, 1.78, 16.244], [7.316, 9.764, 15.728], [9.656, 4.274, 17.714], [10.077, 2.796, 18.64], [5.412, 0.608, 17.734]]}, "notes_on_the_results": {"known_limit": "Where our DFT code holds a lanthanide's 4f shell in the core, it uses pslibrary's PAW files with an added f projector. That projector was set by agreement with VASP, so a repeat in VASP isn't wholly independent. "}, "run_times": ["melt and quench of 2 cells with the learned potential PET-MAD, 64 runs (170 atoms): 2,266 to 6,085 s each on 4 vCPUs (AMD EPYC, Intel Xeon).", "r²SCAN relaxation in our DFT code, 127 runs (170 atoms): 151 to 2,371 s each on 16 vCPUs (AMD EPYC, Intel Xeon).", "HSE06 single point in our DFT code, 4 runs (170 atoms): 523 to 592 s each on 16 vCPUs (AMD EPYC)."]}